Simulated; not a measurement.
{"formula": "ScNi2Cu", "space_group": "I4/mmm", "property": "electric field gradients and quadrupole couplings", "method": {"name": "r²SCAN", "program": "our DFT code", "known_error": "In our tests on 74 crystals, 83 quadrupole couplings of various elements lay typically 10% from the measured ones, and within 25% four times in five, though small ones can be far off."}, "notes": ["The gradients are for atoms at rest. Vzz is the tensor's principal value of largest size. A coupling is the size of eQVzz/h, for the isotope's tabulated quadrupole moment Q (Stone, IAEA, INDC(NDS)-0833, 2021).", "The gradient at Ni is less sure than the known error says. In our repeats of gradients over 0.3 × 10²¹ V/m² that passed our other checks, our DFT code's and VASP's sizes differed by over a quarter at 17 of 48 sites of Ni and 12 of 44 of Ir, against 4% of all others."], "caution": "Some of these results are doubtful; see the notes after them.", "values": {"sites": {"Sc": {"Vzz_1e21_V_per_m2": -0.69, "asymmetry": 0.0, "isotope": "45Sc", "quadrupole_coupling_size_MHz": 3.65, "highest_NQR_line_MHz": 0.781}, "Ni": {"Vzz_1e21_V_per_m2": 4.22, "asymmetry": 0.0, "isotope": "61Ni", "quadrupole_coupling_size_MHz": 16.5, "highest_NQR_line_MHz": 8.27}, "Cu": {"Vzz_1e21_V_per_m2": -5.18, "asymmetry": 0.0, "Vzz_axis": "along c", "isotope": "63Cu", "quadrupole_coupling_size_MHz": 27.6, "highest_NQR_line_MHz": 13.8}}}, "structure": {"cell": {"a": 3.853, "c": 6.923}, "sites": [["Sc", "2a", 0, 0, 0], ["Ni", "4d", 0, 0.5, 0.25], ["Cu", "2b", 0, 0, 0.5]], "relaxed_in": "r²SCAN", "starting_structure": "a calculated one from the Alexandria database"}, "ground_state": {"method": "r²SCAN", "program": "our DFT code", "energy_above_hull_meV_per_atom": 82, "magnetic_order": "none"}, "notes_on_the_results": {"notes": ["By Löwdin's projections, Cu's d orbitals hold 9.72 electrons, and dxy + dx²−y² − (dxz + dyz)/2 − dz² is −0.02, with z along the axis of Vzz. These counts move charge from anions to cations, so they compare only between sites with like neighbours, and to about 0.03 electron. A positive imbalance makes Vzz more positive, but uneven p orbitals, which aren't counted, often outweigh it.", "At Sc and Ni, a coarser mesh of k-points may change the gradient by up to a quarter, or by 0.04 × 10²¹ V/m² where it is small."]}, "run_times": {"this_property": ["Our DFT code, r²SCAN single point with electric field gradients (4 atoms, 21,296 k-points): 12 s on 16 vCPUs (AMD EPYC).", "Our DFT code, r²SCAN single point with electric field gradients (4 atoms, 7,776 k-points): 41 s on 4 vCPUs (Intel Xeon).", "Our DFT code, r²SCAN single point (4 atoms, 4,500 k-points): 31 s on 4 vCPUs (Intel Xeon).", "Together these used 8.0 vCPU-minutes."]}}